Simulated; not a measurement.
{"formula": "ErCu2Ge2", "space_group": "I4/mmm", "property": "Raman spectrum", "method": {"name": "harmonic modes at Γ, from force constants by perturbation theory in r²SCAN", "program": "Our DFT code, with our own scripts for the modes and their symmetries", "known_error": "In our tests on 8 metals, half of 23 measured Raman lines were met within 2.1%, but three were 13 to 15% off."}, "notes": ["Only a few kinds of bond are examined in naming a mode's motion, so it may also stretch others.", "The lines' areas aren't calculated.", "The k-points can move a metal's low modes far: in our tests a denser mesh raised one by half in one metal, and made a large imaginary one real in another.", "Our tests of these vibrations against measurement had no crystal with a partly filled 4f shell in the core.", "The remaining notes are on the crystal's structure and ground state.", "Er is calculated as trivalent, with its 4f electrons held in the core, so their moment and levels are left out. Its PAW file is pslibrary's, regenerated with an added f projector that was set by agreement with VASP."], "caution": "Some of these results are doubtful; see the notes after them.", "values": {"lines_allowed_by_symmetry": 4, "strongest_line_cm-1": null, "strongest_line_percent_of_area": null, "strongest_line_efficiency_1e-9_per_cm_per_sr": null, "total_efficiency_1e-9_per_cm_per_sr": null, "lines": [{"frequency_cm-1": 66, "symmetry": "Eg", "kinetic_energy_and_motion": "Cu 53%, Ge 47%"}, {"frequency_cm-1": 141, "symmetry": "B1g", "kinetic_energy_and_motion": "Cu 100%"}, {"frequency_cm-1": 231, "symmetry": "Eg", "kinetic_energy_and_motion": "Ge 53%, Cu 47%; stretches Cu–Ge"}, {"frequency_cm-1": 276, "symmetry": "A1g", "kinetic_energy_and_motion": "Ge 100%; stretches Ge–Ge"}], "optical_modes_by_where_symmetry_allows_them": {"Raman": "A1g + B1g + 2Eg", "infrared": "2A2u + 2Eu"}}, "structure": {"cell": {"a": 3.994, "c": 10.266}, "sites": [["Er", "2a", 0, 0, 0], ["Cu", "4d", 0, 0.5, 0.25], ["Ge", "4e", 0, 0, 0.3817]], "relaxed_in": "r²SCAN", "starting_structure": "a calculated one from the Materials Project"}, "ground_state": {"method": "r²SCAN", "program": "our DFT code", "energy_above_hull_meV_per_atom": 0, "magnetic_order_without_4f_moments": "none"}, "notes_on_the_results": {"notes": ["In r²SCAN the crystal has no gap, so any laser would be in resonance.", "A separate calculation of its harmonic spectrum, by frozen waves, found no imaginary mode at its own wavevectors."]}, "run_times": {"this_property": ["Our DFT code, r²SCAN DFPT Γ-point phonons with their ground state (5 atoms, 1,125 k-points): 3.5 min on 16 vCPUs (Intel Xeon)."]}}